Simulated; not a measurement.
{"material": "β-Al₁.₅In₀.₅O₃/β-AlIn₀.₂₅Ga₀.₇₅O₃ on β-Al₀.₅Ga₁.₅O₃(−201)", "family": "junctions of β-Ga₂O₃'s alloys", "design": {"substrate": "beta-Al0.5Ga1.5O3", "face": "-201", "first": "beta-Al1.5In0.5O3", "second": "beta-AlIn0.25Ga0.75O3"}, "junction": "β-Al₁.₅In₀.₅O₃/β-AlIn₀.₂₅Ga₀.₇₅O₃ on β-Al₀.₅Ga₁.₅O₃(−201)", "structure": "β-gallia", "substrate": "β-Al₀.₅Ga₁.₅O₃", "face": "(−201)", "method": {"program": "dft", "version": "0.2.0 for most permittivities and relaxations of superlattices", "settings": "PAW at 520 eV. Each layer is relaxed in r²SCAN as a strained bulk crystal. Its band edges are those of a dielectric-dependent hybrid, which is PBE0 with its share of exact exchange set once to the inverse of the layer's electronic permittivity in r²SCAN. r²SCAN adds the shifts from a finer k-mesh and from spin–orbit coupling. The potentials at the atoms of an r²SCAN superlattice line up the two layers, whose middles are held while the interfaces relax, and the barriers are the mean of its two interfaces'."}, "check_against_measurements": {"summary": "The barrier for electrons was compared with 10 measured junctions of β-(Al,Ga)₂O₃ on β-Ga₂O₃ (Bhuiyan et al., 2020, 2021 and 2023; Wakabayashi et al., 2018), each a valence offset from photoemission plus measured gaps, with up to 52% Al, which was rounded to eighths. Its mean error was 0.07 eV in a value and 0.12 eV in a change between two junctions, but nine of the ten come from one laboratory and are uncertain by 0.15 to 0.2 eV, and four are on (100), which isn't offered here since its calculated value depends by up to 0.2 eV on where the alloy's cell is cut. The barrier for holes, on which the type of alignment rests, failed its check, and the face's effect, alloys with In or more Al, other substrates and the gaps are unchecked.", "properties": {"barrier for electrons": {"bar": "met", "least_change_taken_as_resolved": "0.2 eV"}}, "failed": {"barrier for holes": "an error in a change of 0.133 eV, against a bar of 0.06 and 0.125 for predicting no change"}}, "warnings": "An alloy is one small ordered cell, the interfaces are undoped, and the atoms don't vibrate. Whether a layer could be grown, or would relax its strain, separate or take another structure, is untested.", "definitions": "The barrier for electrons is the second layer's conduction edge less the first's, and that for holes is the first's valence edge less the second's. Of the four methods, the last is the result, and the only one that the check against measurements speaks of. The substrate only sets the lattice in the plane. Strain is positive under tension, against a lattice that in an alloy is interpolated linearly between calculated ones.", "barriers_from_the_first_layer_into_the_second_eV": {"r²SCAN": {"electrons": -0.354, "holes": 0.174}, "HSE06": {"electrons": -0.294, "holes": 0.164}, "dielectric-dependent hybrid": {"electrons": -0.348, "holes": 0.049}, "that hybrid with spin–orbit coupling": {"electrons": -0.348, "holes": 0.048}}, "calculated_alignment": "between straddling and staggered, as one barrier is under 0.1 eV", "layers": [{"material": "β-Al₁.₅In₀.₅O₃", "is_an_ordered_model_of_an_alloy": true, "strains_along_the_cell_vectors_in_the_plane_percent": [-1.64, -0.92], "principal_strains_in_the_plane_percent": [-1.64, -0.92], "strain_along_the_growth_percent": 1.5, "mean_bonds_A": {"In–O": 2.128, "Al–O": 1.958, "Al–O in tetrahedra": 1.769}, "electronic_permittivity_r2scan": 3.22, "share_of_exact_exchange": 0.311, "orbitals_of_the_edges_r2scan": {"valence": {"O 2s": 0.005, "O 2p": 0.97, "Al 3p": 0.019}, "conduction": {"O 2s": 0.282, "O 2p": 0.1, "In 5s": 0.315, "In 5p": 0.025, "Al 3s": 0.27, "Al 3p": 0.008}}, "gap_eV": {"r²SCAN": 3.683, "HSE06": 4.742, "dielectric-dependent hybrid": 6.1, "that hybrid with spin–orbit coupling": 6.102}, "structure_before_relaxing_A": {"symbols": ["O", "O", "O", "O", "O", "O", "O", "O", "O", "O", "O", "O", "In", "Al", "In", "Al", "Al", "Al", "Al", "Al"], "cell": [[14.598322, 0.0, 0.0], [0.0, 3.007, 0.0], [3.440227, 0.0, 4.690428]], "positions": [[3.272039, 0.0, 1.017823], [10.5712, 1.5035, 1.017823], [12.946449, 0.0, 1.031894], [5.647288, 1.5035, 1.031894], [8.152428, 0.0, 1.242963], [15.451589, 1.5035, 1.242963], [9.886121, 0.0, 3.447464], [2.58696, 1.5035, 3.447464], [5.0921, 0.0, 3.658534], [12.391261, 1.5035, 3.658534], [14.76651, 0.0, 3.672605], [7.467349, 1.5035, 3.672605], [4.984071, 0.0, 0.028143], [12.283232, 1.5035, 0.028143], [13.054478, 0.0, 4.662285], [5.755317, 1.5035, 4.662285], [14.60896, 0.0, 1.805815], [7.309799, 1.5035, 1.805815], [3.429589, 0.0, 2.884613], [10.72875, 1.5035, 2.884613]]}, "structure_after_relaxing_A": {"symbols": ["O", "O", "O", "O", "O", "O", "O", "O", "O", "O", "O", "O", "In", "Al", "In", "Al", "Al", "Al", "Al", "Al"], "cell": [[14.598322, 0.0, 0.0], [0.0, 3.007, 0.0], [3.402915, 0.0, 4.724171]], "positions": [[3.085346, -0.0, 1.11525], [10.79597, 1.5035, 1.040593], [13.093496, -0.0, 0.910842], [5.655772, 1.5035, 1.216782], [8.006068, 0.0, 1.402652], [15.3824, 1.5035, 1.283427], [9.995169, -0.0, 3.321519], [2.618837, 1.5035, 3.440744], [4.907741, 0.0, 3.813329], [12.345465, 1.5035, 3.507389], [14.915891, 0.0, 3.608921], [7.205267, 1.5035, 3.683578], [4.948279, 0.0, -0.005368], [12.448028, 1.5035, -0.050443], [13.052958, -0.0, 4.729539], [5.55321, 1.5035, 4.774614], [14.630646, 0.0, 1.810172], [7.22292, 1.5035, 1.919157], [3.370592, -0.0, 2.913999], [10.778317, 1.5035, 2.805014]]}}, {"material": "β-AlIn₀.₂₅Ga₀.₇₅O₃", "is_an_ordered_model_of_an_alloy": true, "strains_along_the_cell_vectors_in_the_plane_percent": [-0.83, -0.46], "principal_strains_in_the_plane_percent": [-0.83, -0.46], "strain_along_the_growth_percent": 0.61, "mean_bonds_A": {"In–O": 2.125, "Al–O": 1.945, "Al–O in tetrahedra": 1.792, "Ga–O in tetrahedra": 1.837}, "electronic_permittivity_r2scan": 3.4, "share_of_exact_exchange": 0.294, "orbitals_of_the_edges_r2scan": {"valence": {"O 2p": 0.98, "Al 3p": 0.007}, "conduction": {"O 2s": 0.286, "O 2p": 0.093, "In 5s": 0.165, "Al 3s": 0.134, "Al 3p": 0.008, "Ga 4s": 0.296, "Ga 4p": 0.013}}, "gap_eV": {"r²SCAN": 3.502, "HSE06": 4.611, "dielectric-dependent hybrid": 5.802, "that hybrid with spin–orbit coupling": 5.802}, "structure_before_relaxing_A": {"symbols": ["O", "O", "O", "O", "O", "O", "O", "O", "O", "O", "O", "O", "In", "Al", "Al", "Al", "Al", "Ga", "Ga", "Ga"], "cell": [[14.598322, 0.0, 0.0], [0.0, 3.007, 0.0], [3.419593, 0.0, 4.671698]], "positions": [[3.267561, 0.0, 1.013758], [10.566722, 1.5035, 1.013758], [12.941909, 0.0, 1.027774], [5.642748, 1.5035, 1.027774], [8.14696, 0.0, 1.238], [15.446121, 1.5035, 1.238], [9.870955, 0.0, 3.433698], [2.571794, 1.5035, 3.433698], [5.076005, 0.0, 3.643925], [12.375166, 1.5035, 3.643925], [14.750353, 0.0, 3.65794], [7.451192, 1.5035, 3.65794], [4.983947, 0.0, 0.02803], [12.283108, 1.5035, 0.02803], [13.033968, 0.0, 4.643668], [5.734807, 1.5035, 4.643668], [14.601016, 0.0, 1.798604], [7.301855, 1.5035, 1.798604], [3.416898, 0.0, 2.873094], [10.716059, 1.5035, 2.873094]]}, "structure_after_relaxing_A": {"symbols": ["O", "O", "O", "O", "O", "O", "O", "O", "O", "O", "O", "O", "In", "Al", "Al", "Al", "Al", "Ga", "Ga", "Ga"], "cell": [[14.598322, 0.0, 0.0], [0.0, 3.007, 0.0], [3.430093, 0.0, 4.681952]], "positions": [[3.064028, -0.0, 1.051482], [10.651423, 1.5035, 0.925768], [12.953492, 0.0, 0.990845], [5.700911, 1.5035, 1.221256], [8.295699, 0.0, 1.188843], [15.321327, 1.5035, 1.27757], [10.055641, 0.0, 3.344327], [2.493051, 1.5035, 3.4764], [4.945027, -0.0, 3.792489], [12.505573, 1.5035, 3.685184], [14.768354, 0.0, 3.627761], [7.279587, 1.5035, 3.634698], [4.985527, 0.0, -0.007645], [12.29333, 1.5035, -0.016567], [13.14961, 0.0, 4.637172], [5.577202, 1.5035, 4.72599], [14.545714, -0.0, 1.814487], [7.416144, 1.5035, 1.784051], [3.352172, -0.0, 2.89609], [10.93034, 1.5035, 2.769315]]}}], "superlattice": {"thicknesses_A": {"β-Al₁.₅In₀.₅O₃": 14.2, "β-AlIn₀.₂₅Ga₀.₇₅O₃": 14.0}, "atoms_held": [1, 4, 7, 10, 13, 16, 19, 22, 25, 28, 31, 34, 37, 40, 43, 46, 49, 52, 55, 58, 61, 64, 67, 70, 73, 76, 79, 82, 85, 88, 91, 94, 97, 100, 103, 106, 109, 112, 115, 118], "structure_before_relaxing_A": {"symbols": ["O", "O", "O", "O", "O", "O", "O", "O", "O", "O", "O", "O", "O", "O", "O", "O", "O", "O", "O", "O", "O", "O", "O", "O", "O", "O", "O", "O", "O", "O", "O", "O", "O", "O", "O", "O", "In", "In", "In", "Al", "Al", "Al", "In", "In", "In", "Al", "Al", "Al", "Al", "Al", "Al", "Al", "Al", "Al", "Al", "Al", "Al", "Al", "Al", "Al", "O", "O", "O", "O", "O", "O", "O", "O", "O", "O", "O", "O", "O", "O", "O", "O", "O", "O", "O", "O", "O", "O", "O", "O", "O", "O", "O", "O", "O", "O", "O", "O", "O", "O", "O", "O", "In", "In", "In", "Al", "Al", "Al", "Al", "Al", "Al", "Al", "Al", "Al", "Al", "Al", "Al", "Ga", "Ga", "Ga", "Ga", "Ga", "Ga", "Ga", "Ga", "Ga"], "cell": [[14.598322, 0.0, 0.0], [0.0, 3.007, 0.0], [5.900702, 0.0, 28.218369]], "positions": [[3.085346, 0.0, 1.11525], [6.488261, 0.0, 5.839421], [9.891176, 0.0, 10.563592], [10.79597, 1.5035, 1.040593], [14.198885, 1.5035, 5.764764], [3.003478, 1.5035, 10.488935], [13.093496, 0.0, 0.910842], [1.898089, 0.0, 5.635013], [5.301004, 0.0, 10.359184], [5.655772, 1.5035, 1.216782], [9.058687, 1.5035, 5.940953], [12.461602, 1.5035, 10.665124], [8.006068, 0.0, 1.402652], [11.408983, 0.0, 6.126823], [14.811898, 0.0, 10.850994], [0.784078, 1.5035, 1.283427], [4.186993, 1.5035, 6.007598], [7.589908, 1.5035, 10.731769], [9.995169, 0.0, 3.321519], [13.398084, 0.0, 8.04569], [16.800999, 0.0, 12.769861], [2.618837, 1.5035, 3.440744], [6.021752, 1.5035, 8.164915], [9.424667, 1.5035, 12.889086], [4.907741, 0.0, 3.813329], [8.310656, 0.0, 8.5375], [11.713571, 0.0, 13.261671], [12.345465, 1.5035, 3.507389], [15.74838, 1.5035, 8.23156], [4.552973, 1.5035, 12.955731], [14.915891, 0.0, 3.608921], [3.720484, 0.0, 8.333092], [7.123399, 0.0, 13.057263], [7.205267, 1.5035, 3.683578], [10.608182, 1.5035, 8.407749], [14.011097, 1.5035, 13.13192], [10.848981, 0.0, 28.213001], [8.351194, 0.0, 4.718803], [11.754109, 0.0, 9.442974], [18.34873, 1.5035, 28.167926], [1.252621, 1.5035, 4.673728], [4.655536, 1.5035, 9.397899], [13.052958, 0.0, 4.729539], [16.455873, 0.0, 9.45371], [5.260466, 0.0, 14.177881], [5.55321, 1.5035, 4.774614], [8.956125, 1.5035, 9.498785], [12.35904, 1.5035, 14.222956], [14.630646, 0.0, 1.810172], [3.435239, 0.0, 6.534343], [6.838154, 0.0, 11.258514], [7.22292, 1.5035, 1.919157], [10.625835, 1.5035, 6.643328], [14.02875, 1.5035, 11.367499], [3.370592, 0.0, 2.913999], [6.773507, 0.0, 7.63817], [10.176422, 0.0, 12.362341], [10.778317, 1.5035, 2.805014], [14.181232, 1.5035, 7.529185], [2.985825, 1.5035, 12.253356], [13.272773, 0.0, 15.223995], [16.702866, 0.0, 19.905947], [5.534637, 0.0, 24.587899], [6.261846, 1.5035, 15.098281], [9.691939, 1.5035, 19.780233], [13.122032, 1.5035, 24.462185], [8.563915, 0.0, 15.163358], [11.994008, 0.0, 19.84531], [15.424101, 0.0, 24.527262], [15.909656, 1.5035, 15.393769], [4.741427, 1.5035, 20.075721], [8.17152, 1.5035, 24.757673], [3.906122, 0.0, 15.361356], [7.336215, 0.0, 20.043308], [10.766308, 0.0, 24.72526], [10.93175, 1.5035, 15.450083], [14.361843, 1.5035, 20.132035], [17.791936, 1.5035, 24.813987], [5.666064, 0.0, 17.51684], [9.096157, 0.0, 22.198792], [12.52625, 0.0, 26.880744], [12.701796, 1.5035, 17.648913], [16.131889, 1.5035, 22.330865], [19.561982, 1.5035, 27.012817], [15.153772, 0.0, 17.965002], [18.583865, 0.0, 22.646954], [7.415636, 0.0, 27.328906], [8.115996, 1.5035, 17.857697], [11.546089, 1.5035, 22.539649], [14.976182, 1.5035, 27.221601], [10.378777, 0.0, 17.800274], [13.80887, 0.0, 22.482226], [17.238963, 0.0, 27.164178], [17.488332, 1.5035, 17.807211], [6.320103, 1.5035, 22.489163], [9.750196, 1.5035, 27.171115], [15.194272, 0.0, 14.164868], [4.026043, 0.0, 18.84682], [7.456136, 0.0, 23.528772], [7.903753, 1.5035, 14.155946], [11.333846, 1.5035, 18.837898], [14.763939, 1.5035, 23.51985], [8.760033, 0.0, 18.809685], [12.190126, 0.0, 23.491637], [15.620219, 0.0, 28.173589], [15.785947, 1.5035, 18.898503], [19.21604, 1.5035, 23.580455], [2.147109, 1.5035, 0.044038], [10.156137, 0.0, 15.987], [13.58623, 0.0, 20.668952], [17.016323, 0.0, 25.350904], [17.624889, 1.5035, 15.956564], [6.45666, 1.5035, 20.638516], [9.886753, 1.5035, 25.320468], [13.560917, 0.0, 17.068603], [16.99101, 0.0, 21.750555], [5.822781, 0.0, 26.432507], [6.540763, 1.5035, 16.941828], [9.970856, 1.5035, 21.62378], [13.400949, 1.5035, 26.305732]]}, "structure_after_relaxing_A": {"symbols": ["O", "O", "O", "O", "O", "O", "O", "O", "O", "O", "O", "O", "O", "O", "O", "O", "O", "O", "O", "O", "O", "O", "O", "O", "O", "O", "O", "O", "O", "O", "O", "O", "O", "O", "O", "O", "In", "In", "In", "Al", "Al", "Al", "In", "In", "In", "Al", "Al", "Al", "Al", "Al", "Al", "Al", "Al", "Al", "Al", "Al", "Al", "Al", "Al", "Al", "O", "O", "O", "O", "O", "O", "O", "O", "O", "O", "O", "O", "O", "O", "O", "O", "O", "O", "O", "O", "O", "O", "O", "O", "O", "O", "O", "O", "O", "O", "O", "O", "O", "O", "O", "O", "In", "In", "In", "Al", "Al", "Al", "Al", "Al", "Al", "Al", "Al", "Al", "Al", "Al", "Al", "Ga", "Ga", "Ga", "Ga", "Ga", "Ga", "Ga", "Ga", "Ga"], "cell": [[14.598322, 0.0, 0.0], [0.0, 3.007, 0.0], [5.900702, 0.0, 28.218369]], "positions": [[3.111863, 0.0, 1.137652], [6.488261, 0.0, 5.839421], [9.883544, -0.0, 10.550829], [10.613917, 1.5035, 0.995284], [14.198885, 1.5035, 5.764764], [3.001089, 1.5035, 10.485241], [12.98252, -0.0, 0.971022], [1.898089, 0.0, 5.635013], [5.296068, -0.0, 10.348903], [5.795861, 1.5035, 1.224606], [9.058687, 1.5035, 5.940953], [12.447702, 1.5035, 10.649569], [8.223499, 0.0, 1.285978], [11.408983, 0.0, 6.126823], [14.809179, -0.0, 10.83827], [0.747326, 1.5035, 1.269818], [4.186993, 1.5035, 6.007598], [7.588135, 1.5035, 10.719588], [10.010949, 0.0, 3.346581], [13.398084, 0.0, 8.04569], [16.81584, 0.0, 12.769094], [2.616939, 1.5035, 3.445384], [6.021752, 1.5035, 8.164915], [9.427456, 1.5035, 12.878969], [4.911191, 0.0, 3.8189], [8.310656, 0.0, 8.5375], [11.686046, -0.0, 13.232592], [12.331931, 1.5035, 3.477921], [15.74838, 1.5035, 8.23156], [4.58814, 1.5035, 12.912209], [14.909096, -0.0, 3.602808], [3.720484, 0.0, 8.333092], [7.153521, 0.0, 13.023744], [7.261927, 1.5035, 3.617337], [10.608182, 1.5035, 8.407749], [13.985007, 1.5035, 13.089361], [10.907736, 0.0, 28.267672], [8.351194, 0.0, 4.718803], [11.750455, -0.0, 9.423432], [18.190386, 1.5035, 28.240519], [1.252621, 1.5035, 4.673728], [4.651288, 1.5035, 9.387058], [13.038833, -0.0, 4.708721], [16.455873, 0.0, 9.45371], [5.300096, 0.0, 14.139229], [5.561594, 1.5035, 4.755315], [8.956125, 1.5035, 9.498785], [12.318194, 1.5035, 14.18751], [14.578179, -0.0, 1.803999], [3.435239, 0.0, 6.534343], [6.83478, -0.0, 11.234071], [7.4121, 1.5035, 1.827232], [10.625835, 1.5035, 6.643328], [14.018149, 1.5035, 11.33135], [3.370972, 0.0, 2.93473], [6.773507, 0.0, 7.63817], [10.160589, -0.0, 12.334546], [10.749272, 1.5035, 2.77373], [14.181232, 1.5035, 7.529185], [3.006625, 1.5035, 12.246305], [13.239565, -0.0, 15.197603], [16.702866, 0.0, 19.905947], [5.5408, 0.0, 24.598382], [6.458538, 1.5035, 15.151503], [9.691939, 1.5035, 19.780233], [13.124527, 1.5035, 24.46576], [8.689161, 0.0, 15.089106], [11.994008, 0.0, 19.84531], [15.4282, 0.0, 24.540698], [15.743539, 1.5035, 15.381225], [4.741427, 1.5035, 20.075721], [8.184611, 1.5035, 24.769718], [3.666011, -0.0, 15.474793], [7.336215, 0.0, 20.043308], [10.762232, -0.0, 24.728228], [10.973268, 1.5035, 15.46525], [14.361843, 1.5035, 20.132035], [17.789951, 1.5035, 24.827127], [5.642951, -0.0, 17.485761], [9.096157, 0.0, 22.198792], [12.497862, -0.0, 26.872889], [12.709747, 1.5035, 17.648621], [16.131889, 1.5035, 22.330865], [19.549466, 1.5035, 27.012766], [15.153886, 0.0, 17.955158], [18.583865, 0.0, 22.646954], [7.439099, 0.0, 27.355486], [8.134047, 1.5035, 17.878456], [11.546089, 1.5035, 22.539649], [14.92097, 1.5035, 27.290634], [10.386877, 0.0, 17.80529], [13.80887, 0.0, 22.482226], [17.198142, -0.0, 27.202434], [17.440273, 1.5035, 17.873929], [6.320103, 1.5035, 22.489163], [9.769068, 1.5035, 27.210213], [15.127521, -0.0, 14.10337], [4.026043, 0.0, 18.84682], [7.459434, 0.0, 23.547393], [8.063991, 1.5035, 14.090644], [11.333846, 1.5035, 18.837898], [14.769541, 1.5035, 23.533551], [8.777683, 0.0, 18.829604], [12.190126, 0.0, 23.491637], [15.574138, -0.0, 28.227007], [15.774709, 1.5035, 18.921501], [19.21604, 1.5035, 23.580455], [2.182833, 1.5035, 0.075942], [10.213083, 0.0, 15.990729], [13.58623, 0.0, 20.668952], [17.019142, 0.0, 25.38008], [17.405592, 1.5035, 16.052853], [6.45666, 1.5035, 20.638516], [9.897022, 1.5035, 25.354355], [13.56175, 0.0, 17.040738], [16.99101, 0.0, 21.750555], [5.832505, 0.0, 26.460875], [6.566628, 1.5035, 16.989144], [9.970856, 1.5035, 21.62378], [13.376636, 1.5035, 26.317708]]}}, "run_times": ["r²SCAN relaxation of a strained layer in the DFT code, 2 runs (20 atoms): 26 to 50 s each on 16 vCPUs (AMD EPYC, Intel Xeon).", "r²SCAN bands and permittivity of a strained layer in the DFT code, 2 runs (20 atoms): 33 to 69 s each on 16 vCPUs (AMD EPYC, Intel Xeon).", "r²SCAN, HSE06, dielectric-dependent hybrid and spin–orbit levels of a strained layer in the DFT code, 2 runs (20 atoms): 34 to 38 s each on 16 vCPUs (AMD EPYC).", "r²SCAN relaxation of the superlattice (120 atoms): 50 s on 16 vCPUs (AMD EPYC)."]}